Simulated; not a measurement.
{"series": "Selective deposition: a molecule's loss from a layer of EtI [iodoethane] on each surface, by heat", "what_changes": "the surface", "about": "These values are gathered from the members' own records, and the series may have further members that aren't given here. A pair of members is compared in the methods that have both. The methods disagree on it if two put it in opposite orders, each by more than any stated margin, and it's otherwise too close to tell if one is within that margin. Signs are counted likewise. A percentage is null where the mean size is within the margin. Agreement between methods doesn't show that they're right.", "quantities": [{"quantity": "the energy of the fastest reaction's top, from the reactants, in eV", "methods_and_checks": ["Each member is the first loss from one small, full layer, of a molecule from its better-held half (or of the nearest pairs, for a disulfide). A molecule's going back as it came is left out of the losses by heat. Which sorts were searched depends on what lies near those molecules, such as a proton of the face's, so a difference between members may be their packings' doing. A lower path, or another reaction altogether, may exist. Plane-wave PAW DFT on slabs in the DFT code. Learned potentials proposed the structures, r²SCAN+rVV10 converged them, and any other method is a single point on those. Energies have no zero-point terms. The fastest of the searched reactions is taken for each member, by transition-state theory at 250 °C and 10 Pa, so its sort can change along the series. No rate can exceed the gas's collisions with a site. A star marks what is bound to the surface, and an amorphous face is one small patch, whose sites may not be typical. A product can fall back until its by-product leaves, or until a further step uses it up, which is assumed to take a second. An H atom that splits off an arriving molecule on a metal is assumed not to return. This method's transition states missed our check against measurements: r²SCAN+rVV10 put 18 of 19, mostly of small molecules on silicon and metals, lower against the gas than experiments do, and was off by 0.38 eV on average (76% of their mean size, or 3.7 decades in a rate at 250 °C), and rev-vdW-DF2 by 0.30 eV (59%). A second check judged r²SCAN+rVV10's mean errors by pass marks that we fixed beforehand. Its measurements are mostly of small molecules, and its desorptions mostly of weakly bound ones, near 200 K. The 55 free-energy barriers to desorption from metals were 22% off, mostly too high, which passes, but is no better than guessing one value for all (rev-vdW-DF2 was 30% off, mostly too low, and misses). Without Au and Ag r²SCAN+rVV10's error is 32%, which would miss. The 31 on bare oxides and graphite were 18% off, which passes (rev-vdW-DF2 was 29% off, and misses). The 20 prefactors of desorption were 1.5 decades off, mostly too high, which only just passes, but is no better than guessing one value for all. The 16 free-energy barriers to a first reaction on metals were 26% off, mostly too low, which misses (rev-vdW-DF2 was 26% off, mostly too low, and misses). The 14 free-energy barriers to a layer's decomposition on metals were 51% off, mostly too high, which misses, and is no better than guessing one value for all (rev-vdW-DF2 was 50% off, and misses). The worst was four times too high, in a perfect layer that left its fragments no free site, and 3 more layers gave no value. The 10 chances that a precursor reacts at a collision were 4.2 decades off, too high in 8, which misses, and is no better than guessing one value for all (rev-vdW-DF2 was 4.0 decades off, too high in 8, and misses). About half of those references are our estimates from the dose that saturates a face, whereas the calculation is for its best site. The 12 chances that H₂ or CH₄ reacts at a collision with a metal were 1.6 decades off, too high in 12, which passes (rev-vdW-DF2 was 1.0 decades off, too high in 10, and passes). The 43 full layers' densities were 27% off, which misses. On metals the outcome was right for 42 of 43 molecules that react on heating, and 18 of 27 that leave whole, which misses. Another 5 of its slowest cases hadn't ended. No rate was checked for a precursor of Mo, Ru or Hf, on a native oxide, or for any precursor on a layer. These are calculated steps on ideal slabs, and no forecast of whether or where a film grows, even where the methods agree. A rule that we built on such steps called 22 of 50 published cases of selective deposition rightly (44%), where always saying “no selectivity” gets 25."], "members": [{"member": "amorphous HfO₂ with 6.7 OH per nm²", "note": "C₂H₅* → C₂H₄ + H*.", "r²SCAN+rVV10": 2.03, "rev-vdW-DF2": 1.92, "optB88-vdW": 1.9, "HSE06-D3(BJ)": 2.23, "ωB97M-V": 2.29}, {"member": "bare Cu(111)", "note": "C₂H₅* → C₂H₄ + H*. Its cell is the wider one.", "r²SCAN+rVV10": 0.78, "rev-vdW-DF2": 0.77, "optB88-vdW": 0.82}, {"member": "bare Mo(110)", "note": "C₂H₅* → C₂H₄ + H*. In r²SCAN+rVV10 its products lie 0.91 eV above that top, which can matter more to its rate. Its cell is the wider one. The layer is crowded, in that its weakest molecule gains 0.7 eV less than a lone one in r²SCAN+rVV10. Any one molecule's loss can relieve that, so a fast loss may only thin the layer.", "r²SCAN+rVV10": 0.31, "rev-vdW-DF2": 0.29, "optB88-vdW": 0.33}, {"member": "bare TiN(100)", "note": "C₂H₅* → C₂H₄ + H*. In r²SCAN+rVV10 its products lie 0.43 eV above that top, which can matter more to its rate. Its cell is the wider one. The layer is crowded, in that its weakest molecule gains 0.3 eV less than a lone one in r²SCAN+rVV10. Any one molecule's loss can relieve that, so a fast loss may only thin the layer.", "r²SCAN+rVV10": 1.34, "rev-vdW-DF2": 1.21, "optB88-vdW": 1.2}], "agreement": {"margin": 0.03, "all methods": {"on_each_member's_sign": {"agree": 4, "disagree": 0}, "on_each_pair's_order": {"agree": 6, "disagree": 0}}, "rev-vdW-DF2 against r²SCAN+rVV10": {"on_each_member's_sign": {"agree": 4, "disagree": 0}, "on_each_pair's_order": {"agree": 6, "disagree": 0}, "mean_difference": -0.0675, "mean_absolute_difference_as_percent_of_the_mean_size": 6.1, "mean_absolute_difference_in_changes_between_members_as_percent_of_their_mean_size": 7.9}, "optB88-vdW against r²SCAN+rVV10": {"on_each_member's_sign": {"agree": 4, "disagree": 0}, "on_each_pair's_order": {"agree": 6, "disagree": 0}, "mean_difference": -0.0525, "mean_absolute_difference_as_percent_of_the_mean_size": 7.4, "mean_absolute_difference_in_changes_between_members_as_percent_of_their_mean_size": 12.1}}}, {"quantity": "the fastest reaction's effective free-energy barrier G at 250 °C, in eV, such that its rate for a site is (kT/h) exp(−G/kT)", "methods_and_checks": ["Each member is the first loss from one small, full layer, of a molecule from its better-held half (or of the nearest pairs, for a disulfide). A molecule's going back as it came is left out of the losses by heat. Which sorts were searched depends on what lies near those molecules, such as a proton of the face's, so a difference between members may be their packings' doing. A lower path, or another reaction altogether, may exist. Plane-wave PAW DFT on slabs in the DFT code. Learned potentials proposed the structures, r²SCAN+rVV10 converged them, and any other method is a single point on those. Energies have no zero-point terms. The fastest of the searched reactions is taken for each member, by transition-state theory at 250 °C and 10 Pa, so its sort can change along the series. No rate can exceed the gas's collisions with a site. A star marks what is bound to the surface, and an amorphous face is one small patch, whose sites may not be typical. A product can fall back until its by-product leaves, or until a further step uses it up, which is assumed to take a second. An H atom that splits off an arriving molecule on a metal is assumed not to return. This method's transition states missed our check against measurements: r²SCAN+rVV10 put 18 of 19, mostly of small molecules on silicon and metals, lower against the gas than experiments do, and was off by 0.38 eV on average (76% of their mean size, or 3.7 decades in a rate at 250 °C), and rev-vdW-DF2 by 0.30 eV (59%). A second check judged r²SCAN+rVV10's mean errors by pass marks that we fixed beforehand. Its measurements are mostly of small molecules, and its desorptions mostly of weakly bound ones, near 200 K. The 55 free-energy barriers to desorption from metals were 22% off, mostly too high, which passes, but is no better than guessing one value for all (rev-vdW-DF2 was 30% off, mostly too low, and misses). Without Au and Ag r²SCAN+rVV10's error is 32%, which would miss. The 31 on bare oxides and graphite were 18% off, which passes (rev-vdW-DF2 was 29% off, and misses). The 20 prefactors of desorption were 1.5 decades off, mostly too high, which only just passes, but is no better than guessing one value for all. The 16 free-energy barriers to a first reaction on metals were 26% off, mostly too low, which misses (rev-vdW-DF2 was 26% off, mostly too low, and misses). The 14 free-energy barriers to a layer's decomposition on metals were 51% off, mostly too high, which misses, and is no better than guessing one value for all (rev-vdW-DF2 was 50% off, and misses). The worst was four times too high, in a perfect layer that left its fragments no free site, and 3 more layers gave no value. The 10 chances that a precursor reacts at a collision were 4.2 decades off, too high in 8, which misses, and is no better than guessing one value for all (rev-vdW-DF2 was 4.0 decades off, too high in 8, and misses). About half of those references are our estimates from the dose that saturates a face, whereas the calculation is for its best site. The 12 chances that H₂ or CH₄ reacts at a collision with a metal were 1.6 decades off, too high in 12, which passes (rev-vdW-DF2 was 1.0 decades off, too high in 10, and passes). The 43 full layers' densities were 27% off, which misses. On metals the outcome was right for 42 of 43 molecules that react on heating, and 18 of 27 that leave whole, which misses. Another 5 of its slowest cases hadn't ended. No rate was checked for a precursor of Mo, Ru or Hf, on a native oxide, or for any precursor on a layer. These are calculated steps on ideal slabs, and no forecast of whether or where a film grows, even where the methods agree. A rule that we built on such steps called 22 of 50 published cases of selective deposition rightly (44%), where always saying “no selectivity” gets 25."], "members": [{"member": "amorphous HfO₂ with 6.7 OH per nm²", "note": "C₂H₅* → C₂H₄ + H*. In r²SCAN+rVV10 that rate is 10^-5.7 s⁻¹.", "r²SCAN+rVV10": 1.94, "rev-vdW-DF2": 1.83, "optB88-vdW": 1.81, "HSE06-D3(BJ)": 2.14, "ωB97M-V": 2.2}, {"member": "bare Cu(111)", "note": "C₂H₅* → C₂H₄ + H*. In r²SCAN+rVV10 that rate is 10^6.5 s⁻¹. Its cell is the wider one.", "r²SCAN+rVV10": 0.68, "rev-vdW-DF2": 0.67, "optB88-vdW": 0.72}, {"member": "bare Mo(110)", "note": "C₂H₅* → C₂H₄ + H*. In r²SCAN+rVV10 its products lie 0.91 eV above that top, which can matter more to its rate. In r²SCAN+rVV10 that rate is 10^5.8 s⁻¹. Its cell is the wider one. The layer is crowded, in that its weakest molecule gains 0.7 eV less than a lone one in r²SCAN+rVV10. Any one molecule's loss can relieve that, so a fast loss may only thin the layer.", "r²SCAN+rVV10": 0.75, "rev-vdW-DF2": 0.59, "optB88-vdW": 0.53}, {"member": "bare TiN(100)", "note": "C₂H₅* → C₂H₄ + H*. In r²SCAN+rVV10 its products lie 0.43 eV above that top, which can matter more to its rate. In r²SCAN+rVV10 that rate is 10^1.0 s⁻¹. Its cell is the wider one. The layer is crowded, in that its weakest molecule gains 0.3 eV less than a lone one in r²SCAN+rVV10. Any one molecule's loss can relieve that, so a fast loss may only thin the layer.", "r²SCAN+rVV10": 1.25, "rev-vdW-DF2": 1.1, "optB88-vdW": 1.11}], "agreement": {"margin": 0.05, "all methods": {"on_each_member's_sign": {"agree": 4, "disagree": 0}, "on_each_pair's_order": {"agree": 5, "disagree": 1}}, "rev-vdW-DF2 against r²SCAN+rVV10": {"on_each_member's_sign": {"agree": 4, "disagree": 0}, "on_each_pair's_order": {"agree": 5, "disagree": 1}, "mean_difference": -0.107, "mean_absolute_difference_as_percent_of_the_mean_size": 9.3, "mean_absolute_difference_in_changes_between_members_as_percent_of_their_mean_size": 11.4}, "optB88-vdW against r²SCAN+rVV10": {"on_each_member's_sign": {"agree": 4, "disagree": 0}, "on_each_pair's_order": {"agree": 5, "disagree": 1}, "mean_difference": -0.112, "mean_absolute_difference_as_percent_of_the_mean_size": 11.5, "mean_absolute_difference_in_changes_between_members_as_percent_of_their_mean_size": 18.5}}}]}